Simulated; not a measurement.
{"formula": "NbTeSe", "space_group": "P3m1", "property": "one free layer's structure and bands, and the energy to peel it off the crystal", "method": {"name": "r²SCAN+rVV10", "program": "dft", "known_error": "Layers with moments or a Hubbard U are all but untested against measurement, and in our tests of r²SCAN+rVV10 on others its exfoliation energies lay within the wide scatter of measurements for three crystals and 35% under the one measurement for a fourth, and of gapless layers only graphene has been compared, whose work function it put 0.3 eV too low."}, "notes": ["The layer is polar, so its work functions are for its lower face and then its upper one, by the heights in its structure.", "The layer's values leave out spin–orbit coupling.", "r²SCAN can give a metal moments that the real one lacks, so the layer's may be false, and so may the bands that it has with them.", "The shortest contact between the crystal's layers is Te–Se.", "The layer was relaxed with about 14 Å of vacuum between its images, keeping its symmetry, and wasn't tested for distortions or unstable vibrations. Its cell is converged to about 0.3% by its stress, with any steps made between relaxations in fixed cells.", "The space group and the ground state are the bulk crystal's, as are the sizes of the errors in the later notes, though their warnings about the method hold for the layer too."], "caution": "Some of these results are doubtful; see the notes after them.", "values": {"exfoliation_energy_meV_per_Å2": 24.8, "exfoliation_energy_meV_per_atom": 92, "layer_band_gap_eV": 0.0, "layer_states_at_fermi_level_per_eV_per_atom": 0.49, "layer_work_function_eV": [5.11, 4.57], "layer_step_in_vacuum_level_eV": 0.54, "layer_magnetic_order": "ferromagnetic", "layer_net_moment_μB_per_formula_unit": 0.46, "layer_thickness_between_outermost_nuclei_Å": 3.46, "layer_strain_when_freed_percent": 0.0, "layer_spacing_in_the_crystal_Å": 6.58, "shortest_contact_between_layers_Å": 3.75}, "structure": {"free_layer": {"layer_group_in_its_standard_setting": "p3m1", "cell": {"a": 3.589, "b": 3.589, "gamma": 120.0}, "columns": ["element", "x", "y", "height_Å", "moment_within_its_sphere_μB"], "atoms": [["Nb", 0.0, 0.0, -0.157, 0.32], ["Te", 0.6667, 0.3333, 1.732, -0.03], ["Se", 0.3333, 0.6667, -1.732, 0.01]], "relaxed_in": "r²SCAN+rVV10"}, "bulk_crystal": {"cell": {"a": 3.589, "c": 6.583}, "sites": [["Nb", "1a", 0, 0, 0], ["Te", "1b", "1/3", "2/3", 0.2863], ["Se", "1c", "2/3", "1/3", 0.7605]], "relaxed_in": "r²SCAN+rVV10", "starting_structure": "a calculated one from the Alexandria database"}}, "ground_state": {"method": "r²SCAN+rVV10", "program": "dft", "energy_above_hull_meV_per_atom": 59, "magnetic_order": "none"}, "notes_on_the_results": {"notes": ["Unlike the crystal, the free layer has moments, from a start with parallel spins, which alone was tried."]}, "run_times": {"this_property": ["r²SCAN+rVV10 single point, 8 runs (3 atoms): from 9 s (256 k-points, cell with vacuum) to 41 s (2,560 k-points) on 4 vCPUs, summing to 2.9 min.", "r²SCAN+rVV10 single point (3 atoms, 2,560 k-points): 24 s on 16 vCPUs (AMD EPYC).", "r²SCAN+rVV10 relaxation in a fixed cell, 2 runs (3 atoms, 256 k-points, spin-polarised, cell with vacuum, 5 steps): 10 s each on 16 vCPUs (AMD EPYC).", "r²SCAN+rVV10 single point with band energies (3 atoms, 256 k-points, bands at 115 k-points, spin-polarised, cell with vacuum): 14 s on 16 vCPUs (AMD EPYC).", "Together these used 27 vCPU-minutes."]}}